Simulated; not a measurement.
{"formula": "V2IrPd", "space_group": "P4/mmm", "property": "relaxed structure and formation energy", "method": {"name": "r²SCAN", "program": "dft", "known_error": "On magnetic metals in our tests, it missed measured formation enthalpies by 0.08 eV per atom and volumes by 2% on average. Its competing phases and elements may have used any of our builds. Put on one zero, their energies agreed within 0.13 meV per atom in nine of ten, but about one magnetic run in fifty ended in another state."}, "notes": ["A learned potential took the relaxation's first steps, and DFT finished it. No distortion of lower symmetry was looked for, except any that an order of spins or orbitals brings, so the crystal may be unstable against one.", "The values with spin–orbit coupling rest on a further run, with no atom moved and the spins started along c. All the others leave it out.", "The hull is built from a list of measured and predicted phases of these elements, in the same method. Most of those were relaxed by a learned potential and then loosely by DFT, which in a few left the potential's cell as it was.", "In our tests the cohesive energies of 22 transition metals missed by 0.4 eV per atom on average, and a compound carries its elements' errors in proportion.", "The states at the Fermi level are averaged over about 0.1 eV.", "The formation energy is relative to bcc V, fcc Ir and fcc Pd (ferromagnetic in r²SCAN, unlike the real metal; the moments lower that metal by about 10 meV per Pd atom).", "Our list of phases has no other structure of this formula, so none was compared.", "r²SCAN can give a metal moments that are too large, or that the real one lacks, and can choose the wrong order."], "values": {"formation_energy_eV_per_atom": -0.408, "energy_above_hull_meV_per_atom": 77, "cohesive_energy_eV_per_atom": 5.55, "band_gap_eV": 0.0, "states_at_fermi_level_per_eV_per_atom": 0.72, "unenhanced_sommerfeld_coefficient_mJ_per_K2_per_mol_of_atoms": 1.7, "density_g_per_cm3": 11.91, "volume_Å3_per_atom": 13.96, "magnetic_order": "antiferromagnetic", "kind_of_order_is_decided_in_this_method": true, "net_moment_μB_per_formula_unit": 0.0, "formation_energy_with_spin_orbit_eV_per_atom": -0.407, "band_gap_with_spin_orbit_eV": 0.0, "states_at_fermi_level_with_spin_orbit_per_eV_per_atom": 0.74, "dimensions_of_bonding": 3, "is_polar": false, "nearest_neighbours_Å": {"V–Ir": 2.64, "Pd–Pd": 2.73}, "neighbours": {"V": "4 Ir at 2.64 Å, 4 V at 2.73 Å and 4 Pd at 2.74 Å [cuboctahedron]", "Ir": "8 V at 2.64 Å and 4 Ir at 2.73 Å [cuboctahedron]", "Pd": "4 Pd at 2.73 Å and 8 V at 2.74 Å [cuboctahedron]"}, "shortest_distances_of_other_pairs_Å": {"Ir–Pd": 3.75}, "lowest_mixture_of_other_formulas": [{"formula": "VIr", "space_group": "Cmmm", "share_of_atoms": 0.375, "formation_energy_eV_per_atom": -0.605, "structure_is_from": "the Materials Project"}, {"formula": "VPd2", "space_group": "Immm", "share_of_atoms": 0.375, "formation_energy_eV_per_atom": -0.314, "structure_is_from": "the Materials Project"}, {"formula": "V3Ir", "space_group": "Pm-3n", "share_of_atoms": 0.25, "formation_energy_eV_per_atom": -0.563, "structure_is_from": "the Materials Project"}], "energy_above_that_mixture_meV_per_atom": 77}, "structure": {"cell": {"a": 2.728, "c": 7.507}, "sites": [["V", "2g", 0, 0, 0.2402], ["Ir", "1c", 0.5, 0.5, 0], ["Pd", "1d", 0.5, 0.5, 0.5]], "relaxed_in": "r²SCAN", "before_relaxation": {"source": "a calculated one from the Alexandria database", "space_group": "P4/mmm", "cell": {"a": 2.727, "c": 7.592}, "sites": [["V", "2g", 0, 0, 0.241], ["Ir", "1c", 0.5, 0.5, 0], ["Pd", "1d", 0.5, 0.5, 0.5]]}}, "run_times": {"relaxation_and_ground_state": ["The learned potential PET-OMat, first guess at the structure, which DFT may not use (4 atoms): 12 s on 4 vCPUs (AMD EPYC).", "r²SCAN single point, 16 runs: from 6 s (4 atoms, 768 k-points, light settings) to 36 s (8 atoms, 400 k-points, spin-polarised, light settings) on 4 vCPUs (AMD EPYC), summing to 4.8 min.", "r²SCAN single point, 2 runs (8 atoms, 1,944 k-points, spin-polarised): 24 to 38 s each on 16 vCPUs (AMD EPYC).", "r²SCAN relaxation, 4 runs (4 atoms, 726 k-points, spin-polarised, 5 steps): 16 to 18 s each on 4 vCPUs (AMD EPYC), summing to 68 s.", "r²SCAN relaxation, 6 runs: from 10 s (8 atoms, 384 k-points, spin-polarised, 5 steps) to 49 s (8 atoms, 1,944 k-points, spin-polarised, 4 steps) on 16 vCPUs (AMD EPYC), summing to 2.3 min.", "r²SCAN single point with band energies (8 atoms, 1,944 k-points, bands at 175 k-points, spin-polarised): 27 s on 16 vCPUs (AMD EPYC).", "r²SCAN single point with density of states (8 atoms, 216 k-points, 1,728-point k-mesh for the density of states, spin-polarised): 14 s on 16 vCPUs (AMD EPYC).", "r²SCAN+SOC single point with density of states (8 atoms, 216 k-points, 1,728-point k-mesh for the density of states): 27 s on 16 vCPUs (AMD EPYC).", "Together these used 96 vCPU-minutes."]}}